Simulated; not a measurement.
{"formula": "Lu2O3", "space_group": "C2/m", "property": "infrared spectrum", "method": {"name": "r²SCAN, from the harmonic vibrations at Γ and the Born charges", "program": "dft", "known_error": "In our tests of r²SCAN on 200 measured infrared and Raman lines of 41 crystals, half of the frequencies were within 1.6% and nine in ten within 7%, soft ones worst, but no intensity was compared with a measurement."}, "notes": ["By symmetry, the optical modes are 14Ag + 7Bg, seen in Raman spectra alone; and 7Au + 14Bu, seen in infrared spectra alone.", "Only a few kinds of bond are examined in naming a mode's motion, so it may also stretch others.", "The lines are at their harmonic, transverse frequencies. Stability away from Γ wasn't calculated. Intensities are areas, averaged over directions and for a mole of the formula as it's written. A relative one has the largest as 100, and is null where symmetry forbids the line. Brackets give the direction of the field that is absorbed. Only the main shares of the kinetic energy are given.", "The remaining notes are on the crystal's structure and ground state.", "The gap in r²SCAN is typically 20 to 30% too narrow, by our tests."], "caution": "Some of these results are doubtful; see the notes after them.", "structure": {"cell": {"a": 13.755, "b": 3.387, "c": 8.413, "beta": 100.39}, "sites": [["Lu", "4i", 0.1352, 0, 0.4867], ["Lu", "4i", 0.1914, 0, 0.1374], ["Lu", "4i", 0.4678, 0, 0.1853], ["O", "2a", 0, 0, 0], ["O", "4i", 0.0305, 0, 0.657], ["O", "4i", 0.292, 0, 0.3779], ["O", "4i", 0.3257, 0, 0.0323], ["O", "4i", 0.3727, 0, 0.7194]], "relaxed_in": "r²SCAN", "starting_structure": "a calculated one from the Materials Project"}, "values": {"infrared_active_lines": 21, "strongest_line_cm-1": 294, "its_intensity_km_per_mol": 906, "total_intensity_km_per_mol": 3795, "highest_polar_longitudinal_frequency_cm-1": 643, "lines": [{"frequency_cm-1": 66, "symmetry": "Bg", "relative_intensity": null, "raman_active": true, "kinetic_energy": "Lu 95%"}, {"frequency_cm-1": 73, "symmetry": "Au (∥ b)", "relative_intensity": 1, "raman_active": false, "kinetic_energy": "Lu 93%"}, {"frequency_cm-1": 83, "symmetry": "Bu (⊥ b)", "relative_intensity": 5, "raman_active": false, "kinetic_energy": "Lu 83%, O 17%"}, {"frequency_cm-1": 86, "symmetry": "Ag", "relative_intensity": null, "raman_active": true, "kinetic_energy": "Lu 97%"}, {"frequency_cm-1": 96, "symmetry": "Au (∥ b)", "relative_intensity": 0, "raman_active": false, "kinetic_energy": "Lu 97%"}, {"frequency_cm-1": 97, "symmetry": "Bg", "relative_intensity": null, "raman_active": true, "kinetic_energy": "Lu 97%"}, {"frequency_cm-1": 103, "symmetry": "Bu (⊥ b)", "relative_intensity": 2, "raman_active": false, "kinetic_energy": "Lu 95%"}, {"frequency_cm-1": 111, "symmetry": "Ag", "relative_intensity": null, "raman_active": true, "kinetic_energy": "Lu 96%"}, {"frequency_cm-1": 115, "symmetry": "Bg", "relative_intensity": null, "raman_active": true, "kinetic_energy": "Lu 98%"}, {"frequency_cm-1": 124, "symmetry": "Ag", "relative_intensity": null, "raman_active": true, "kinetic_energy": "Lu 97%"}, {"frequency_cm-1": 132, "symmetry": "Bu (⊥ b)", "relative_intensity": 11, "raman_active": false, "kinetic_energy": "Lu 68%, O 32%"}, {"frequency_cm-1": 162, "symmetry": "Ag", "relative_intensity": null, "raman_active": true, "kinetic_energy": "Lu 85%, O 15%"}, {"frequency_cm-1": 173, "symmetry": "Ag", "relative_intensity": null, "raman_active": true, "kinetic_energy": "Lu 95%"}, {"frequency_cm-1": 177, "symmetry": "Bu (⊥ b)", "relative_intensity": 11, "raman_active": false, "kinetic_energy": "Lu 74%, O 26%"}, {"frequency_cm-1": 214, "symmetry": "Bu (⊥ b)", "relative_intensity": 37, "raman_active": false, "kinetic_energy": "O 58%, Lu 42%"}, {"frequency_cm-1": 216, "symmetry": "Ag", "relative_intensity": null, "raman_active": true, "kinetic_energy": "Lu 96%"}, {"frequency_cm-1": 251, "symmetry": "Bu (⊥ b)", "relative_intensity": 27, "raman_active": false, "kinetic_energy": "O 71%, Lu 29%"}, {"frequency_cm-1": 267, "symmetry": "Au (∥ b)", "relative_intensity": 95, "raman_active": false, "kinetic_energy": "O 91%", "motion": "stretches Lu–O"}, {"frequency_cm-1": 277, "symmetry": "Ag", "relative_intensity": null, "raman_active": true, "kinetic_energy": "O 88%", "motion": "stretches Lu–O"}, {"frequency_cm-1": 294, "symmetry": "Ag", "relative_intensity": null, "raman_active": true, "kinetic_energy": "O 89%"}, {"frequency_cm-1": 294, "symmetry": "Bu (⊥ b)", "relative_intensity": 100, "raman_active": false, "kinetic_energy": "O 89%", "motion": "stretches Lu–O"}, {"frequency_cm-1": 314, "symmetry": "Bu (⊥ b)", "relative_intensity": 0, "raman_active": false, "kinetic_energy": "O 92%", "motion": "stretches Lu–O"}, {"frequency_cm-1": 322, "symmetry": "Au (∥ b)", "relative_intensity": 11, "raman_active": false, "kinetic_energy": "O 98%", "motion": "stretches Lu–O"}, {"frequency_cm-1": 323, "symmetry": "Bg", "relative_intensity": null, "raman_active": true, "kinetic_energy": "O 97%", "motion": "stretches Lu–O"}, {"frequency_cm-1": 380, "symmetry": "Au (∥ b)", "relative_intensity": 7, "raman_active": false, "kinetic_energy": "O 94%", "motion": "stretches Lu–O"}, {"frequency_cm-1": 389, "symmetry": "Bu (⊥ b)", "relative_intensity": 44, "raman_active": false, "kinetic_energy": "O 95%", "motion": "stretches Lu–O"}, {"frequency_cm-1": 407, "symmetry": "Ag", "relative_intensity": null, "raman_active": true, "kinetic_energy": "O 98%", "motion": "stretches Lu–O"}, {"frequency_cm-1": 424, "symmetry": "Bg", "relative_intensity": null, "raman_active": true, "kinetic_energy": "O 97%", "motion": "stretches Lu–O"}, {"frequency_cm-1": 426, "symmetry": "Au (∥ b)", "relative_intensity": 14, "raman_active": false, "kinetic_energy": "O 97%", "motion": "stretches Lu–O"}, {"frequency_cm-1": 442, "symmetry": "Bu (⊥ b)", "relative_intensity": 10, "raman_active": false, "kinetic_energy": "O 98%", "motion": "stretches Lu–O"}, {"frequency_cm-1": 450, "symmetry": "Bg", "relative_intensity": null, "raman_active": true, "kinetic_energy": "O 97%", "motion": "stretches Lu–O"}, {"frequency_cm-1": 453, "symmetry": "Ag", "relative_intensity": null, "raman_active": true, "kinetic_energy": "O 99%", "motion": "stretches Lu–O"}, {"frequency_cm-1": 461, "symmetry": "Bg", "relative_intensity": null, "raman_active": true, "kinetic_energy": "O 99%", "motion": "stretches Lu–O"}, {"frequency_cm-1": 463, "symmetry": "Au (∥ b)", "relative_intensity": 14, "raman_active": false, "kinetic_energy": "O 97%", "motion": "stretches Lu–O"}, {"frequency_cm-1": 491, "symmetry": "Ag", "relative_intensity": null, "raman_active": true, "kinetic_energy": "O 97%", "motion": "stretches Lu–O"}, {"frequency_cm-1": 496, "symmetry": "Bu (⊥ b)", "relative_intensity": 14, "raman_active": false, "kinetic_energy": "O 97%", "motion": "stretches Lu–O"}, {"frequency_cm-1": 534, "symmetry": "Ag", "relative_intensity": null, "raman_active": true, "kinetic_energy": "O 99%", "motion": "stretches Lu–O"}, {"frequency_cm-1": 551, "symmetry": "Bu (⊥ b)", "relative_intensity": 10, "raman_active": false, "kinetic_energy": "O 99%", "motion": "stretches Lu–O"}, {"frequency_cm-1": 590, "symmetry": "Bu (⊥ b)", "relative_intensity": 4, "raman_active": false, "kinetic_energy": "O 99%", "motion": "stretches Lu–O"}, {"frequency_cm-1": 612, "symmetry": "Bu (⊥ b)", "relative_intensity": 2, "raman_active": false, "kinetic_energy": "O 96%", "motion": "stretches Lu–O"}, {"frequency_cm-1": 618, "symmetry": "Ag", "relative_intensity": null, "raman_active": true, "kinetic_energy": "O 97%", "motion": "stretches Lu–O"}, {"frequency_cm-1": 641, "symmetry": "Ag", "relative_intensity": null, "raman_active": true, "kinetic_energy": "O 99%", "motion": "stretches Lu–O"}]}, "ground_state": {"method": "r²SCAN", "program": "dft", "energy_above_hull_meV_per_atom": 43, "magnetic_order": "none"}, "notes_on_the_results": {"notes": ["The second strongest line, at 267 cm⁻¹, is 95% as strong as the strongest, so a small error could make them change places.", "The Born charges, as means over directions and each element's atoms, are 3.68 for Lu and −2.45 for O. A line's dipole needn't follow from the mean Born charges, since their principal values run from −2.90 to −1.99 for O.", "The remaining notes are on the crystal's structure and ground state.", "The crystal lies 43 meV per atom above another structure of this formula, a measured one (COD 1537844) in space group Ia-3."]}, "run_times": {"this_property": ["r²SCAN DFPT Γ-point phonons, permittivity and Born charges with their ground state (15 atoms, 60 k-points, further k-points of its own for the field's response): 45 s on 16 vCPUs (AMD EPYC)."]}}